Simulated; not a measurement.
{"reaction": "[Bi(H₂O)₈]³⁺ + C₄H₄O₆²⁻ ⇌ [Bi(C₄H₄O₆)(H₂O)₅]⁺ + 3 H₂O", "what": "Binding of C₄H₄O₆²⁻, to give Bi(III) with 1 × L-tartrate, at a net charge of +1", "ligand": {"name": "L-tartrate", "as_a_neutral_molecule": "C₄H₆O₆", "SMILES_without_its_movable_protons,_and_with_its_donors_numbered": "[O-:2]C(=[O:3])[C@H]([O-:1])[C@@H]([O-:6])C([O-:4])=[O:5]"}, "about": "An equilibrium in water at 25 °C and infinite dilution, of the sort that decides what wet etches, cleans and polishes dissolve and keep in solution. A complex here has one central atom, and is given in its lowest form found, with whatever number of bound waters that has. Ions and ligands are crossed to fill series, so many of these species would really precipitate, polymerise or react further, or form too slowly to be seen, and none of that is considered.", "series": ["Binding of C₄H₄O₆²⁻, to give M(III) with 1 × L-tartrate, at a net charge of +1", "Binding of L, with a charge of −2, to give Bi(III) with 1 × L, at a net charge of +1", "Binding of C₄H₄O₆²⁻, to give Bi(III) with n × L-tartrate, at a net charge of +3 − 2n"], "method": {"solvent": "There are two models of the water, both inside a continuum. The fuller one gives each solute 12 explicit outer waters, beyond any that are bound to its centre. The other has no outer waters. The continuum has no hydrogen bonds, and hydrates small or highly charged ions too weakly, so without outer waters a reaction that neutralises charge is often too favourable by many powers of ten.", "structures": "The learned potential OrbMol-v2, with a cheap continuum and corrections from DFT, searched the number of bound waters, the donors, the protons' places, the shape and the conformation. The lowest forms were then relaxed in B3LYP-D4 by PySCF, in C-PCM water with SMD's radii, with def2-SVP on H to F, def2-TZVP on heavier atoms (less the main groups' f functions), and diffuse functions on N, chalcogens and halogens. They were ranked by their free energy in ωB97M-V, the main method, less 8 kJ/mol for each bound water, which is our estimate of its gain from outer waters. The lowest was given outer waters, as were any close second and any likely form with one or two more bound waters, which may last only among outer ones. The lowest of those was then taken, by that method and the potential's vibrations, or by DFT's own where those were in doubt. It's used in every method. The model with no outer waters uses the form from which that cluster was begun, which needn't be its own lowest. Except under its clusters, a species is described below as it is with no outer waters.", "outer_waters": "The learned potential searched about 250 arrangements of the outer waters on that form, and B3LYP-D4 relaxed the whole of the likeliest cluster in which the solute keeps its protons and ligands. Its vibrations are from one-sided differences of DFT's forces, less the potential's estimate of their anharmonic error. A solute X has the chemical potential of X(H₂O)₁₂, less that of (H₂O)₁₂ at a twelfth of the liquid's concentration. One minimum so stands for the liquid's many arrangements. Bound waters may come off as it relaxes, which leaves more than 12 outer ones, and those further ones are subtracted at water's own chemical potential. The solute's conformation isn't searched again among the waters, so it may keep an inner hydrogen bond that they would really open. A free ligand, or an ion with only water's ligands, usually has the mean of two or three independent searches. Any CCSD(T) value with outer waters is ωB97M-V's, plus what CCSD(T) changes in the reaction without them, in which each proton is for this counted as H₃O⁺ less H₂O. There is none if a species has another form among the waters.", "free_energies": "All methods share the terms for nuclear motion: a rigid rotor with B3LYP-D4's unscaled harmonic vibrations, from differences of its forces, with Grimme's free-rotor entropy for modes under about 100 cm⁻¹. Small imaginary wavenumbers, which waters' nearly free turns often give, count as real. The terms include the spin's multiplicity and the symmetry number, which for a complex and its clusters is that of its donors on the nearest ideal polyhedron, halved if it's chiral and its ligand isn't. A linear complex has the whole molecule's, if that is larger. Other forms, conformers and orbital degeneracy aren't counted. Solutes are at 1 mol/L, and water is the pure liquid.", "energies": "Final energies are single points by PySCF, in the def2-TZVPD basis with density fitting, in SMD's continuum of water at 25 °C, with SMD18's radii for Br and I and at least 2 Å for each metal. Elements past Kr have def2's scalar-relativistic core potentials, and there is no other relativity, no spin–orbit coupling and no counterpoise correction. The second continuum is C-PCM, with 1.2 times the van der Waals radii (1.32 Å for H, and at least 2.4 Å for metals) and no surface tensions. The values in a vacuum are on the same structures. There most ions with two or more negative charges don't bind their last electrons, which only the basis holds in.", "water": "With outer waters, a water molecule's chemical potential is the step from (H₂O)₁₂ to (H₂O)₁₃, by the means of about 16 searches of each. Without them, it's that of one molecule in the continuum, at 55.34 mol/L.", "properties": "Charges, spins and Wiberg's bond orders are of ωB97M-V's orbitals in SMD, in intrinsic atomic orbitals that are built on the free atoms' Hartree–Fock orbitals. The frontier levels are that calculation's too, where the lowest empty one is often a diffuse state, and the dipole is about the centre of mass.", "tests": "Of 464 species that were searched again with twice the starts, 13 came out over 14 kJ/mol lower with outer waters, which is 2.5 powers of ten in a constant, and 13 as much higher. The largest fall was 25 kJ/mol. Of 925 searches of outer waters on ions that had several, 1 ended over 25 kJ/mol above their middle one, or the lower of two. Such a stray is left out, but wouldn't be noticed in a complex with a ligand, which nearly always has only one. In 189 reactions with no outer waters, ωB97M-V/def2-QZVPPD was 2.9 kJ/mol from the main method on average (4.2% of their free energies' mean size). In 189 reactions with no outer waters, ωB97M-V by Psi4 was 0.9 kJ/mol from the main method on average (1.3% of their free energies' mean size).", "runs": "The runs below include those on rival forms, whose warnings needn't apply to the forms that are used."}, "results": [{"model": "with 12 outer waters", "equation": "[Bi(H₂O)₈]³⁺ + C₄H₄O₆²⁻ ⇌ [Bi(C₄H₄O₆)(H₂O)₅]⁺ + 3 H₂O", "known_error": "Against 553 binding constants that were measured, or follow from measured constants, ωB97M-V's values with 12 outer waters were 2.5 powers of ten off on average (50% of their mean size), with a mean error of +1.8. The other methods' average misses were: PBE0-D3(BJ) 3.3, r²SCAN-D4 2.9, CCSD(T) 2.5 (on 131). Between like-charged cases that differ only in the ion or the ligand, the 2741 changes were off by 67% of their measured mean size, and 92% of the 1754 of a power of ten or more had the right sign. Within one oxidation state, the 2708 changes were off by 67% of their measured mean size, and 92% of the 1736 of a power of ten or more had the right sign. The check of ωB97M-V, whose marks were 2 powers of ten, 50% and 85%, was missed. For the 80 with a ligand that we class, like this one, as binding by three or more donors, the mean error was +6.2, with a standard deviation of 4.0. For the 22 with this case's charges, the mean error was +1.6, with a standard deviation of 1.7. For the 3 with this ion, the mean error was +3.4. For the 13 with this ligand, the mean error was +1.7, with a standard deviation of 2.1.", "scatter": "Independent searches of one solute's outer waters scatter by about 6 kJ/mol, which here is a standard deviation of about 1.4 in the value.", "log₁₀ K of binding": {"ωB97M-V": 7.9, "PBE0-D3(BJ)": 10.6, "r²SCAN-D4": 8.9}, "agreement": "The 3 methods agree in sign, and span 2.7, or 34% of ωB97M-V's value. They share the structures and the model of the water, whose errors aren't in that spread."}, {"model": "with no outer waters", "equation": "[Bi(H₂O)₈]³⁺ + C₄H₄O₆²⁻ ⇌ [Bi(C₄H₄O₆)(H₂O)₅]⁺ + 3 H₂O", "known_error": "Against 553 binding constants that were measured, or follow from measured constants, ωB97M-V's values with no outer waters were 9.3 powers of ten off on average (185% of their mean size), with a mean error of +9.3. The other methods' average misses were: PBE0-D3(BJ) 10.0, r²SCAN-D4 10.1, LC-ωPBE-D3(BJ) 10.4, CCSD(T) 9.1 (on 188). Between like-charged cases that differ only in the ion or the ligand, the 2741 changes were off by 121% of their measured mean size, and 93% of the 1754 of a power of ten or more had the right sign. Within one oxidation state, the 2708 changes were off by 120% of their measured mean size, and 93% of the 1736 of a power of ten or more had the right sign. The check of ωB97M-V, whose marks were 2 powers of ten, 50% and 85%, was missed. For the 80 with a ligand that we class, like this one, as binding by three or more donors, the mean error was +16.8, with a standard deviation of 9.9. For the 22 with this case's charges, the mean error was +14.4, with a standard deviation of 6.3. For the 3 with this ion, the mean error was +9.9. For the 13 with this ligand, the mean error was +6.7, with a standard deviation of 3.4.", "log₁₀ K of binding": {"ωB97M-V": 17.2, "PBE0-D3(BJ)": 17.1, "r²SCAN-D4": 16.3, "LC-ωPBE-D3(BJ)": 17.9}, "agreement": "The 4 methods agree in sign, and span 1.6, or 9% of ωB97M-V's value. They share the structures and the model of the water, whose errors aren't in that spread.", "in_another_continuum": {"ωB97M-V in C-PCM": 28.9}}], "free_energy's_parts_kJ_per_mol": {"ωB97M-V energy in a vacuum": -2218.6, "ωB97M-V SMD solvation": 2151.9, "B3LYP-D4 nuclear motion, with spin and symmetry": -31.6, "total with no outer waters": -98.3, "ωB97M-V change to the model with outer waters": 53.4, "total with 12 outer waters": -44.8}, "species": [{"species": "[Bi(H₂O)₈]³⁺", "spin": "singlet", "coordination_number": 8, "shape": "square antiprismatic", "bonds_to_the_centre": [{"donor": "H₂O", "B3LYP-D4_lengths_Å": [2.504, 2.509, 2.511, 2.514, 2.514, 2.516, 2.525, 2.53], "ωB97M-V_bond_orders": [0.24, 0.24, 0.23, 0.23, 0.23, 0.23, 0.23, 0.23]}], "ωB97M-V_charges_e": {"Bi": 1.86, "H₂O, on average": 0.14}, "most_positive_proton": {"on": "O", "ωB97M-V_charge_e": 0.435, "B3LYP-D4_bond_length_Å": 0.972}, "ωB97M-V_levels_eV": {"highest filled": -11.112, "lowest empty": 0.342}, "ωB97M-V_dipole_D": 4.78, "ωB97M-V_SMD_solvation_energy_kJ_per_mol": -1848.2, "B3LYP-D4_zero_point_energy_kJ_per_mol": 506.8, "B3LYP-D4_symmetric_stretch_of_the_bonds_to_the_centre_cm⁻¹": 307, "symmetry_number": 8, "searched": {"relaxations by the learned potential": 264, "constitutions ranked by DFT": 14, "forms that DFT began to relax": 6}, "other_forms": [{"form": "[Bi(H₂O)₉]³⁺", "spin": "singlet", "shape": "tricapped trigonal prismatic", "donors": {"H₂O": 9}, "free_energy_above_it_with_no_outer_waters_kJ_per_mol": {"ωB97M-V": 1.1, "PBE0-D3(BJ)": 6.5, "r²SCAN-D4": 0.2, "LC-ωPBE-D3(BJ)": 7.2}}, {"form": "[Bi(H₂O)₇]³⁺", "spin": "singlet", "shape": "capped trigonal prismatic", "donors": {"H₂O": 7}, "free_energy_above_it_with_no_outer_waters_kJ_per_mol": {"ωB97M-V": 16.7, "PBE0-D3(BJ)": 12.4, "r²SCAN-D4": 18.5, "LC-ωPBE-D3(BJ)": 12.3}}], "forms_compared_with_outer_waters": {"about": "Each is from its own search, and as DFT left it. Their free energies are by ωB97M-V and the learned potential's vibrations, and are unsure by about 10 kJ/mol. ", "forms": [{"form": "[Bi(H₂O)₈]³⁺", "spin": "singlet", "shape": "square antiprismatic", "donors": {"H₂O": 8}, "free_energy_kJ_per_mol": 0}, {"form": "[Bi(H₂O)₈]³⁺", "spin": "singlet", "shape": "dodecahedral", "donors": {"H₂O": 8}, "free_energy_kJ_per_mol": 7}]}, "its_clusters_with_outer_waters": [{"hydrogen_bonds_given_to_the_outer_waters": 15, "hydrogen_bonds_taken_from_them": 6, "ωB97M-V_charge_on_them_e": 0.73, "B3LYP-D4_bonds_to_the_centre_Å": {"H₂O": [2.469, 2.471, 2.498, 2.564, 2.564, 2.583, 2.588, 2.599]}, "ωB97M-V_chemical_potential_less_that_with_no_outer_waters_kJ_per_mol": -25.7}, {"hydrogen_bonds_given_to_the_outer_waters": 16, "hydrogen_bonds_taken_from_them": 6, "ωB97M-V_charge_on_them_e": 0.73, "B3LYP-D4_bonds_to_the_centre_Å": {"H₂O": [2.464, 2.497, 2.508, 2.54, 2.566, 2.571, 2.582, 2.61]}, "ωB97M-V_chemical_potential_less_that_with_no_outer_waters_kJ_per_mol": -30.3}]}, {"species": "C₄H₄O₆²⁻", "spin": "singlet", "the_ligands'_movable_protons_are_on": {"alcohol O": 2}, "most_positive_proton": {"on": "O", "ωB97M-V_charge_e": 0.388, "B3LYP-D4_bond_length_Å": 0.979}, "ωB97M-V_most_negative_donor's_charge_e": -0.76, "ωB97M-V_levels_eV": {"highest filled": -9.441, "lowest empty": 1.04}, "ωB97M-V_dipole_D": 1.06, "ωB97M-V_SMD_solvation_energy_kJ_per_mol": -818.2, "B3LYP-D4_zero_point_energy_kJ_per_mol": 233.3, "symmetry_number": 2, "searched": {"relaxations by the learned potential": 220, "constitutions ranked by DFT": 2, "forms that DFT began to relax": 2}, "its_clusters_with_outer_waters": [{"hydrogen_bonds_given_to_the_outer_waters": 0, "hydrogen_bonds_taken_from_them": 10, "ωB97M-V_charge_on_them_e": -0.6, "ωB97M-V_chemical_potential_less_that_with_no_outer_waters_kJ_per_mol": -13.2}, {"hydrogen_bonds_given_to_the_outer_waters": 0, "hydrogen_bonds_taken_from_them": 9, "ωB97M-V_charge_on_them_e": -0.59, "ωB97M-V_chemical_potential_less_that_with_no_outer_waters_kJ_per_mol": -13.2}, {"hydrogen_bonds_given_to_the_outer_waters": 0, "hydrogen_bonds_taken_from_them": 9, "ωB97M-V_charge_on_them_e": -0.6, "ωB97M-V_chemical_potential_less_that_with_no_outer_waters_kJ_per_mol": -10.6}]}, {"species": "[Bi(C₄H₄O₆)(H₂O)₅]⁺", "spin": "singlet", "coordination_number": 7, "shape": "distorted pentagonal bipyramidal", "bonds_to_the_centre": [{"donor": "alcohol O of C₄H₄O₆", "B3LYP-D4_lengths_Å": [2.159], "ωB97M-V_bond_orders": [0.6]}, {"donor": "carboxyl O of C₄H₄O₆", "B3LYP-D4_lengths_Å": [2.308], "ωB97M-V_bond_orders": [0.39]}, {"donor": "H₂O", "B3LYP-D4_lengths_Å": [2.491, 2.528, 2.62, 2.65, 2.73], "ωB97M-V_bond_orders": [0.25, 0.22, 0.17, 0.17, 0.13]}], "ωB97M-V_charges_e": {"Bi": 1.76, "C₄H₄O₆": -1.25, "H₂O, on average": 0.1}, "the_ligands'_movable_protons_are_on": {"alcohol O": 1, "carboxyl O": 1}, "most_positive_proton": {"on": "O", "ωB97M-V_charge_e": 0.437, "B3LYP-D4_bond_length_Å": 0.977}, "ωB97M-V_levels_eV": {"highest filled": -9.841, "lowest empty": 0.574}, "ωB97M-V_dipole_D": 14.65, "ωB97M-V_SMD_solvation_energy_kJ_per_mol": -422.1, "B3LYP-D4_zero_point_energy_kJ_per_mol": 557.1, "symmetry_number": 1, "searched": {"relaxations by the learned potential": 528, "constitutions ranked by DFT": 64, "forms that DFT began to relax": 18}, "other_forms": [{"form": "[Bi(C₄H₄O₆)(H₂O)₄]⁺", "spin": "singlet", "shape": "octahedral", "donors": {"carboxyl O of C₄H₄O₆": 1, "alcohol O of C₄H₄O₆": 1, "H₂O": 4}, "the_ligands'_movable_protons_are_on": {"alcohol O": 1, "carboxyl O": 1}, "free_energy_above_it_with_no_outer_waters_kJ_per_mol": {"ωB97M-V": -0.3, "PBE0-D3(BJ)": -3.4, "r²SCAN-D4": 2.2, "LC-ωPBE-D3(BJ)": -5.2}}, {"form": "[Bi(C₄H₄O₆)(H₂O)₂]⁺", "spin": "singlet", "shape": "square pyramidal", "donors": {"carboxyl O of C₄H₄O₆": 1, "alcohol O of C₄H₄O₆": 1, "alcohol OH of C₄H₄O₆": 1, "H₂O": 2}, "the_ligands'_movable_protons_are_on": {"alcohol O, bound to the centre": 1, "carboxyl O": 1}, "free_energy_above_it_with_no_outer_waters_kJ_per_mol": {"ωB97M-V": 5.2, "PBE0-D3(BJ)": 3.6, "r²SCAN-D4": 11.1, "LC-ωPBE-D3(BJ)": -3.1}}], "B3LYP-D4_harmonic_wavenumbers_cm⁻¹": "26 38 41 50 58 61 69 77 84 98 102 110 116 126 137 141 145 155 167 176 183 190 207 217 224 235 263 275 317 326 350 356 401 411 442 443 463 480 488 510 518 539 542 604 611 637 683 778 851 898 901 912 1000 1101 1135 1185 1227 1273 1316 1334 1343 1370 1432 1564 1570 1571 1572 1640 1655 1754 3035 3060 3334 3674 3689 3739 3744 3747 3753 3786 3820 3824 3827 3831", "B3LYP-D4_atoms_Å": "Bi 0.000 0.000 0.000; O 1.050 -1.052 -1.766; C 1.752 -2.093 -1.484; O 2.393 -2.743 -2.318; C 1.759 -2.531 -0.001; O 0.894 -1.793 0.804; C 3.205 -2.481 0.540; O 3.767 -1.187 0.405; C 3.233 -2.889 2.006; O 2.756 -4.105 2.221; O 3.671 -2.159 2.875; H 1.463 -3.596 -0.011; H 3.808 -3.216 -0.019; O -1.866 -0.681 1.709; O -1.769 -1.409 -1.129; O 2.266 1.023 -0.150; O -0.462 1.484 -2.245; O 0.652 0.693 2.473; H 4.181 -0.950 1.255; H 2.803 -4.325 3.172; H -1.526 -0.453 2.590; H -2.008 -1.641 1.734; H -2.649 -0.998 -1.104; H -1.568 -1.533 -2.071; H 2.410 1.667 0.563; H 2.880 0.268 0.043; H -0.167 2.401 -2.121; H 0.102 1.140 -2.957; H 1.374 0.104 2.751; H 1.028 1.587 2.523", "forms_compared_with_outer_waters": {"about": "Each is from its own search, and as DFT left it. Their free energies are by ωB97M-V and the learned potential's vibrations, and are unsure by about 10 kJ/mol. ", "forms": [{"form": "[Bi(C₄H₄O₆)(H₂O)₅]⁺", "spin": "singlet", "shape": "pentagonal bipyramidal", "donors": {"carboxyl O of C₄H₄O₆": 1, "alcohol O of C₄H₄O₆": 1, "H₂O": 5}, "the_ligands'_movable_protons_are_on": {"alcohol O": 1, "carboxyl O": 1}, "free_energy_kJ_per_mol": 0}, {"form": "[Bi(C₄H₄O₆)(H₂O)₆]⁺", "spin": "singlet", "shape": "dodecahedral", "donors": {"carboxyl O of C₄H₄O₆": 1, "alcohol O of C₄H₄O₆": 1, "H₂O": 6}, "the_ligands'_movable_protons_are_on": {"alcohol O": 1, "carboxyl O": 1}, "free_energy_kJ_per_mol": 5}]}, "its_clusters_with_outer_waters": [{"hydrogen_bonds_given_to_the_outer_waters": 10, "hydrogen_bonds_taken_from_them": 9, "ωB97M-V_charge_on_them_e": 0.28, "B3LYP-D4_bonds_to_the_centre_Å": {"alcohol O of C₄H₄O₆": [2.178], "carboxyl O of C₄H₄O₆": [2.35], "H₂O": [2.501, 2.533, 2.606, 2.609, 2.775]}, "ωB97M-V_chemical_potential_less_that_with_no_outer_waters_kJ_per_mol": -14.0}], "the_first_cluster's_B3LYP-D4_atoms_Å": "Bi 0.000 0.000 0.000; O 1.192 -1.069 -1.720; C 1.954 -2.049 -1.386; O 2.588 -2.744 -2.189; C 2.061 -2.343 0.124; O 1.151 -1.614 0.901; C 3.512 -2.066 0.587; O 3.887 -0.772 0.192; C 3.544 -2.255 2.102; O 3.360 -3.496 2.459; O 3.694 -1.327 2.896; H 1.874 -3.423 0.243; H 4.171 -2.828 0.138; O -1.844 -0.776 1.675; O -1.538 -1.674 -1.117; O 2.169 1.210 -0.294; O -0.699 1.417 -2.282; O 0.454 1.170 2.284; H 4.829 -0.563 0.425; H 3.235 -3.616 3.478; H -1.954 -0.128 2.414; H -1.512 -1.627 2.061; H -2.483 -1.462 -0.904; H -1.423 -1.557 -2.092; H 2.326 1.899 0.400; H 2.860 0.512 -0.129; H -1.316 2.147 -2.120; H 0.159 1.838 -2.551; H 0.811 0.557 2.979; H 1.144 1.867 2.190; O 1.805 2.337 -2.766; H 2.248 1.834 -3.466; H 2.094 1.918 -1.921; O 2.603 2.803 1.839; H 2.771 3.757 1.861; H 3.394 2.356 2.236; O -3.950 -1.129 -0.023; H -3.338 -0.936 0.728; H -4.355 -0.277 -0.247; O -0.767 -1.010 -3.681; H -0.933 -0.076 -3.434; H 0.107 -1.165 -3.263; O 1.447 -0.393 4.274; H 1.682 0.169 5.029; H 2.300 -0.722 3.919; O 4.646 1.268 2.771; H 4.246 0.367 2.799; H 4.952 1.442 3.674; O -1.976 1.252 3.520; H -2.594 1.942 3.232; H -1.108 1.495 3.124; O 0.366 -2.887 4.900; H 0.660 -1.957 4.775; H -0.017 -3.119 4.023; O -0.553 -3.079 2.306; H 0.174 -2.580 1.842; H -0.892 -3.675 1.600; O 6.338 0.049 0.930; H 5.945 0.651 1.602; H 6.750 0.630 0.271; O 2.847 -3.938 4.919; H 1.914 -3.586 4.982; H 3.364 -3.421 5.557; O -1.259 -4.265 -0.104; H -2.102 -4.718 -0.253; H -1.365 -3.382 -0.528"}], "run_times": ["a search by a learned potential (OrbMol-v2, with a cheap continuum), with single points by B3LYP-D4 in C-PCM water in PySCF, 2 runs (3 to 28 atoms): 18 to 416 s each on 8 vCPUs (AMD EPYC).", "relaxation of the likeliest forms by B3LYP-D4 in C-PCM water, in PySCF, 2 runs (14 to 28 atoms): 79 to 1,050 s each on 8 vCPUs (AMD EPYC).", "a search by a learned potential (OrbMol-v2, with a cheap continuum), with single points and forces by B3LYP-D4 in C-PCM water in PySCF (28 atoms): 463 s on 8 vCPUs (AMD EPYC).", "relaxation of the likeliest forms by B3LYP-D4 in C-PCM water, in PySCF (3 atoms): 17 s on 4 vCPUs (AMD EPYC).", "vibrations by B3LYP-D4 in C-PCM water, in PySCF (3 atoms): 5 s on 4 vCPUs (AMD EPYC).", "def2-TZVPD single points in PySCF, in four functionals in SMD water, and in ωB97M-V also in C-PCM and a vacuum, 7 runs (3 to 28 atoms): 11 to 899 s each on 4 vCPUs (AMD EPYC, Intel Xeon).", "vibrations by B3LYP-D4 in C-PCM water, in PySCF, 7 runs (14 to 30 atoms): 124 to 1,569 s each on 16 vCPUs (AMD EPYC, Intel Xeon).", "a search of outer waters by a learned potential (OrbMol-v2, with a cheap continuum), 9 runs (50 to 69 atoms): 927 to 1,840 s each on 32 vCPUs (AMD EPYC, Intel Xeon).", "relaxation with outer waters by B3LYP-D4 in C-PCM water, in PySCF, 7 runs (50 to 64 atoms): 797 to 1,197 s each on 16 vCPUs (AMD EPYC, Intel Xeon).", "def2-TZVPD single points in PySCF, in three functionals in SMD water, 5 runs (61 to 66 atoms): 803 to 1,600 s each on 32 vCPUs (AMD EPYC, Intel Xeon).", "vibrations with outer waters by B3LYP-D4 in C-PCM water, in PySCF, 16 runs (50 to 66 atoms): 1,319 to 4,335 s each on 32 vCPUs (AMD EPYC, Intel Xeon).", "a search by a learned potential (OrbMol-v2, with a cheap continuum), with single points by B3LYP-D4 in C-PCM water in PySCF, 2 runs (14 to 30 atoms): 129 to 477 s each on 16 vCPUs (AMD EPYC, Intel Xeon).", "def2-TZVPD single points in PySCF, in three functionals in SMD water, 3 runs (50 atoms): 1,059 to 1,261 s each on 16 vCPUs (AMD EPYC, Intel Xeon).", "relaxation of the likeliest forms by B3LYP-D4 in C-PCM water, in PySCF, 2 runs (27 to 33 atoms): 1,170 to 1,697 s each on 16 vCPUs (AMD EPYC, Intel Xeon).", "a search by a learned potential (OrbMol-v2, with a cheap continuum), with single points and forces by B3LYP-D4 in C-PCM water in PySCF (36 atoms): 825 s on 16 vCPUs (AMD EPYC).", "def2-TZVPD single points in PySCF, in four functionals in SMD water, and in ωB97M-V also in C-PCM and a vacuum, 7 runs (24 to 30 atoms): 655 to 1,378 s each on 8 vCPUs (AMD EPYC, Intel Xeon).", "a search for forms with more bound waters by a learned potential (OrbMol-v2, with a cheap continuum), with single points by B3LYP-D4 in C-PCM water in PySCF (33 atoms): 151 s on 8 vCPUs (AMD EPYC).", "relaxation with outer waters by B3LYP-D4 in C-PCM water, in PySCF, 2 runs (66 to 69 atoms): 1,034 to 1,424 s each on 32 vCPUs (AMD EPYC, Intel Xeon).", "def2-TZVPD single points in PySCF, in three functionals in SMD water (69 atoms): 1,092 s on 60 vCPUs (Intel Xeon)."]}